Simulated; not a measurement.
{"formula": "Sr2CuTeO6", "space_group": "I4/m", "property": "infrared spectrum", "method": {"name": "r²SCAN, from the harmonic vibrations at Γ and the Born charges, with those charges from Berry phases, and with the electronic permittivity in HSE06", "program": "dft", "known_error": "In our tests of r²SCAN on 200 measured infrared and Raman lines of 41 crystals, half of the frequencies were within 1.6% and nine in ten within 7%, soft ones worst, but no intensity was compared with a measurement; none of those tests was on a magnet."}, "notes": ["In our tests HSE06's electronic permittivity was 5% below the measured one in MnO, and 7 to 25% below PBEsol+U's in four oxides.", "By symmetry, the optical modes are 3Ag + 3Bg + 3Eg, seen in Raman spectra alone; 4Au + 5Eu, seen in infrared spectra alone; and Bu, seen in neither.", "The magnetic order has less symmetry than the atoms, and the modes are averaged over its domains, so any splitting that it causes is left out.", "The lines are at their harmonic, transverse frequencies. Stability away from Γ wasn't calculated. Intensities are areas, averaged over directions and for a mole of the formula as it's written. A relative one has the largest as 100, and is null where symmetry forbids the line. Brackets give the direction of the field that is absorbed. Only the main shares of the kinetic energy are given. A line with no motion named may still stretch bonds.", "The values leave out spin–orbit coupling.", "The remaining notes are on the crystal's structure and ground state.", "r²SCAN can choose the wrong magnetic order, or give one to a crystal that really has none."], "caution": "Some of these results are doubtful; see the notes after them.", "structure": {"cell": {"a": 5.415, "c": 8.564}, "sites": [["Sr", "4d", 0, 0.5, 0.25], ["Cu", "2a", 0, 0, 0], ["Te", "2b", 0, 0, 0.5], ["O", "4e", 0, 0, 0.2762], ["O", "8h", 0.2017, 0.3025, 0]], "relaxed_in": "r²SCAN", "starting_structure": "a measured one from the Crystallography Open Database"}, "values": {"infrared_active_lines": 9, "strongest_line_cm-1": 641, "its_intensity_km_per_mol": 2042, "total_intensity_km_per_mol": 6722, "highest_polar_longitudinal_frequency_cm-1": 751, "lines": [{"frequency_cm-1": 89, "symmetry": "Eg", "relative_intensity": null, "raman_active": true, "kinetic_energy": "O 99%"}, {"frequency_cm-1": 132, "symmetry": "Bg", "relative_intensity": null, "raman_active": true, "kinetic_energy": "Sr 100%"}, {"frequency_cm-1": 143, "symmetry": "Eu (⊥ c)", "relative_intensity": 17, "raman_active": false, "kinetic_energy": "Sr 62%, Te 16%"}, {"frequency_cm-1": 148, "symmetry": "Eg", "relative_intensity": null, "raman_active": true, "kinetic_energy": "Sr 99%"}, {"frequency_cm-1": 158, "symmetry": "Au (∥ c)", "relative_intensity": 1, "raman_active": false, "kinetic_energy": "Cu 55%, Sr 42%"}, {"frequency_cm-1": 159, "symmetry": "Au (∥ c)", "relative_intensity": 26, "raman_active": false, "kinetic_energy": "Cu 30%, O 29%, Sr 20%"}, {"frequency_cm-1": 229, "symmetry": "Ag", "relative_intensity": null, "raman_active": true, "kinetic_energy": "O 100%"}, {"frequency_cm-1": 241, "symmetry": "Eu (⊥ c)", "relative_intensity": 33, "raman_active": false, "kinetic_energy": "Cu 51%, O 40%"}, {"frequency_cm-1": 270, "symmetry": "Bu", "relative_intensity": null, "raman_active": false, "kinetic_energy": "O 100%"}, {"frequency_cm-1": 305, "symmetry": "Eu (⊥ c)", "relative_intensity": 11, "raman_active": false, "kinetic_energy": "O 83%, Cu 16%"}, {"frequency_cm-1": 350, "symmetry": "Au (∥ c)", "relative_intensity": 27, "raman_active": false, "kinetic_energy": "O 63%, Te 36%"}, {"frequency_cm-1": 362, "symmetry": "Eu (⊥ c)", "relative_intensity": 86, "raman_active": false, "kinetic_energy": "O 52%, Te 41%"}, {"frequency_cm-1": 401, "symmetry": "Eg", "relative_intensity": null, "raman_active": true, "kinetic_energy": "O 100%"}, {"frequency_cm-1": 428, "symmetry": "Bg", "relative_intensity": null, "raman_active": true, "kinetic_energy": "O 100%"}, {"frequency_cm-1": 548, "symmetry": "Bg", "relative_intensity": null, "raman_active": true, "kinetic_energy": "O 100%", "motion": "stretches Te–O and Cu–O"}, {"frequency_cm-1": 579, "symmetry": "Ag", "relative_intensity": null, "raman_active": true, "kinetic_energy": "O 100%", "motion": "stretches Te–O"}, {"frequency_cm-1": 639, "symmetry": "Au (∥ c)", "relative_intensity": 27, "raman_active": false, "kinetic_energy": "O 86%", "motion": "stretches Te–O"}, {"frequency_cm-1": 641, "symmetry": "Eu (⊥ c)", "relative_intensity": 100, "raman_active": false, "kinetic_energy": "O 94%", "motion": "stretches Te–O and Cu–O"}, {"frequency_cm-1": 711, "symmetry": "Ag", "relative_intensity": null, "raman_active": true, "kinetic_energy": "O 100%", "motion": "stretches Te–O and Cu–O"}]}, "ground_state": {"method": "r²SCAN", "program": "dft", "energy_above_hull_meV_per_atom": 0, "magnetic_order": "antiferromagnetic"}, "notes_on_the_results": {"notes": ["The second strongest line, at 362 cm⁻¹, is 86% as strong as the strongest, so a small error could make them change places.", "The Born charges, as means over directions and each element's atoms, are 2.55 for Sr, 2.26 for Cu, 5.34 for Te and −2.12 for O.", "The remaining notes are on the crystal's structure and ground state.", "Without a U, the gap in r²SCAN of a compound with moments on an open d shell can be several times too narrow."]}, "run_times": {"this_property": ["r²SCAN finite-difference Γ-point phonons with their ground state (20 atoms, 96 k-points, spin-polarised): 21 min on 16 vCPUs (AMD EPYC).", "r²SCAN single point with Berry-phase polarisation, 19 runs (20 atoms, 245 k-points, spin-polarised): 2.2 to 9.9 min each on 16 vCPUs, summing to 82 min.", "HSE06 single point (20 atoms, 32 k-points, spin-polarised): 27 s on 16 vCPUs (AMD EPYC).", "HSE06 DFPT permittivity and Born charges with their ground state (20 atoms, 32 k-points, spin-polarised): 15 min on 32 vCPUs (AMD EPYC).", "Together these used 36 vCPU-hours."]}}